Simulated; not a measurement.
{"formula": "ZrCu4Al2", "space_group": "P2_1/m", "property": "orbital make-up of the electronic states", "method": {"name": "r²SCAN, with Löwdin's projections of the states", "program": "our DFT code", "known_error": "In our tests on 61 crystals, our DFT code and VASP agreed within 0.05 eV on a centre and 1 point on a share nine times in ten, but another choice of orbitals often changes a share by 10 to 60% of itself, and typically moves a centre by 0.1 eV, or by 0.3 for an early metal's d and 0.7 for a metal's p."}, "notes": ["Our DFT code projects the states on free atoms' orbitals, made orthogonal by Löwdin's method, and our own script averages over energy, so counts and shares are approximate.", "A shell's centre is the mean energy of the middle 80% of its filled states, over all its element's atoms, and its marks are the means around their 10% and 90% points. Its count includes its share of the bonds, so a formally empty shell has one too.", "Energies are from the Fermi level, and states are counted down to −12 eV, or −17 for Zr 4d and Al 3p. A shell may have gaps between its marks, so its centre is a mean and needn't be a level. Weight in a distant band can pull a mark far out, and the centre too.", "Densities of states are of both spins, and are converged to about 5%, except beside narrow peaks and in dips. Those at the Fermi level are averaged over about 0.1 eV, so beside a steep edge they take in its tail.", "The rest of the states lies in shells that aren't named, such as most elements' outer s, or in no orbital, as between the atoms. Most metals' empty p shells aren't projected on, so their neighbours' counts and shares take in part of that weight."], "values": {"filled_shells": {"Zr 4d": {"electrons_per_atom": 3.2, "centre_eV": -2.32, "lower_mark_eV": -5.6, "upper_mark_eV": -0.3}, "Cu 3d": {"electrons_per_atom": 9.7, "centre_eV": -3.59, "lower_mark_eV": -4.7, "upper_mark_eV": -2.5}, "Al 3p": {"electrons_per_atom": 2.7, "centre_eV": -3.47, "lower_mark_eV": -7.0, "upper_mark_eV": -0.6}}, "states_at_the_fermi_level_per_eV_per_atom": 0.41, "mean_states_per_eV_per_atom_in_ranges_from_the_fermi_level": {"−1.5 to 0 eV": 0.47, "−0.3 to 0 eV": 0.42, "0 to 0.3 eV": 0.38, "0 to 1.5 eV": 0.35}, "shares_at_the_fermi_level_percent": {"Zr 4d": 39, "Al 3p": 26, "Cu 3d": 16, "the rest": 19}, "states_at_the_fermi_level_per_eV_per_atom_of_its_element": {"Zr 4d": 1.13, "Cu 3d": 0.11, "Al 3p": 0.37}}, "structure": {"cell": {"a": 5.55, "b": 4.119, "c": 8.81, "beta": 102.28}, "sites": [["Zr", "2e", 0.1061, 0.25, 0.2681], ["Cu", "2e", 0.0835, 0.25, 0.5858], ["Cu", "2e", 0.5206, 0.25, 0.7028], ["Cu", "2e", 0.5456, 0.25, 0.1551], ["Cu", "2e", 0.8047, 0.25, 0.9536], ["Al", "2e", 0.2321, 0.25, 0.8993], ["Al", "2e", 0.6445, 0.25, 0.4514]], "relaxed_in": "r²SCAN", "starting_structure": "a calculated one from the Alexandria database"}, "ground_state": {"method": "r²SCAN", "program": "our DFT code", "energy_above_hull_meV_per_atom": 64, "magnetic_order": "none"}, "notes_on_the_results": {"notes": ["Within 1.5 eV of the Fermi level the density of states, per eV and atom and averaged over about 0.1 eV, is highest (0.57) at −1.35 eV. Within 1.5 eV of the Fermi level it is lowest (0.27) at +1.45 eV."]}, "run_times": {"this_property": ["Our DFT code, r²SCAN single point with density of states (14 atoms, 252 k-points, 1,536-point k-mesh for the density of states): 83 s on 16 vCPUs (Intel Xeon)."]}}